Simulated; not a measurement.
{"formula": "CoPdO2", "space_group": "R-3m", "property": "lattice thermal conductivity", "of": {"temperature_K": 300}, "method": {"name": "the phonons' Boltzmann equation with three-phonon, four-phonon and isotope scattering but none by electrons, and wave-like tunnelling between branches, on forces from r²SCAN+U", "program": "The DFT code, phono3py 4.13 and FourPhonon 1.3, with our own scripts for the force constants", "known_error": "In our test on six metals, against the lattice's part in published calculations that have the electrons' scattering, three came within 15% and three were about 2 to 4 times too high, and four carbides and nitrides that we checked for their high values were 4 to 9 times too high."}, "notes": ["The crystal is taken as perfectly ordered, and any mixing of its elements on one kind of site, as in a solid solution, would usually lower the conductivity, and greatly if their masses differ widely.", "The conductivity is a mean over directions, for the perfect lattice as it is at 0 K, whether or not that survives to this temperature.", "The force constants were fitted to the forces in 108 randomly displaced supercells, without the long-range forces of Born charges, which need a gap.", "The strongest bonds set the cubic forces' share, which says little of a loosely held atom.", "The carriers' medians are weighted by the heat that each mode carries, and that of the free path needn't be the product of the other two. These medians follow whichever modes still carry the heat, so more scattering can raise them.", "Branches are counted from the lowest at each wavevector.", "The phonons' mesh has 3,969 wavevectors, and a listed mode's share of the heat is that of all its equivalent wavevectors together. The modes nearest Γ also stand for the longer waves that the mesh misses, so their shares, and those of the lowest frequencies, depend on the mesh.", "The grains' walls are taken to scatter every phonon.", "The heat capacity and the diffusivity too are the vibrations' alone.", "The supercells' electrons are smeared by 0.2 eV, which weakens any anomaly that comes from the Fermi surface.", "Wavevectors q are in the reciprocal axes of the conventional cell."], "caution": "Some of these results are doubtful; see the notes after them.", "values": {"conductivity_W_per_m_K": 120, "conductivity_by_axis_W_per_m_K": {"a": 120, "b": 120, "c": 120}, "isotopically_pure_conductivity_W_per_m_K": 130, "conductivity_in_100_nm_grains_W_per_m_K": 46, "lattice_thermal_diffusivity_mm2_per_s": 42, "isochoric_heat_capacity_MJ_per_m3_K": 2.82, "heat_carriers": {"median_free_path_nm": 160, "median_speed_km_per_s": 3.8, "median_lifetime_ps": 36, "percent_of_heat_capacity_that_carries_half_the_heat": 3.3}, "frequency_below_which_heat_is_carried_cm-1": {"50%": 119, "90%": 287}, "percent_of_heat_by_frequency_cm-1": {"0 to 50": 14, "50 to 100": 28, "100 to 150": 16, "150 to 200": 13, "200 to 250": 12, "250 to 300": 8, "300 to 350": 4, "over 350": 4}, "percent_of_heat_by_branch": {"1": 21, "2": 23, "3": 19, "4": 16, "5": 14, "6": 5, "7 to 12": 1}, "modes_that_carry_the_most_heat": [{"branch": 1, "at": "q = (1/21, 0, 0)", "equivalent_wavevectors": 6, "frequency_cm-1": 18, "speed_km_per_s": 2.9, "lifetime_ps": 1600, "percent_of_heat": 3.2}, {"branch": 2, "at": "q = (0, 0, 1/3)", "equivalent_wavevectors": 2, "frequency_cm-1": 18, "speed_km_per_s": 3.0, "lifetime_ps": 3200, "percent_of_heat": 2.4}, {"branch": 1, "at": "q = (0, 0, 1/3)", "equivalent_wavevectors": 2, "frequency_cm-1": 18, "speed_km_per_s": 3.0, "lifetime_ps": 3200, "percent_of_heat": 2.4}, {"branch": 3, "at": "q = (1/21, 0, 1/3)", "equivalent_wavevectors": 6, "frequency_cm-1": 62, "speed_km_per_s": 7.5, "lifetime_ps": 170, "percent_of_heat": 2.0}, {"branch": 3, "at": "q = (0, 1/21, 1/3)", "equivalent_wavevectors": 6, "frequency_cm-1": 62, "speed_km_per_s": 7.5, "lifetime_ps": 150, "percent_of_heat": 1.7}, {"branch": 3, "at": "q = (0, 0, 1/3)", "equivalent_wavevectors": 2, "frequency_cm-1": 55, "speed_km_per_s": 8.6, "lifetime_ps": 210, "percent_of_heat": 1.3}, {"branch": 3, "at": "q = (1/21, 1/21, 1/3)", "equivalent_wavevectors": 12, "frequency_cm-1": 80, "speed_km_per_s": 5.9, "lifetime_ps": 100, "percent_of_heat": 1.2}, {"branch": 3, "at": "q = (1/21, 0, 0)", "equivalent_wavevectors": 6, "frequency_cm-1": 42, "speed_km_per_s": 6.2, "lifetime_ps": 92, "percent_of_heat": 0.9}], "heat_capacity_weighted_anharmonic_linewidth_percent_of_frequency": 0.22, "cubic_forces_at_classical_thermal_displacements_percent_of_harmonic": 12, "four_phonon_percent_of_heat_carrying_phonons_scattering": 8, "tunnelling_percent_of_conductivity": 0}, "structure": {"cell": {"a": 2.829, "c": 17.763}, "sites": [["Co", "3a", 0, 0, 0], ["Pd", "3b", 0, 0, 0.5], ["O", "6c", 0, 0, 0.3877]], "relaxed_in": "r²SCAN+U (U = 2.3 eV on Co)", "starting_structure": "a calculated one from the Materials Project"}, "ground_state": {"method": "r²SCAN+U", "program": "dft", "energy_above_hull_meV_per_atom": 0, "magnetic_order": "none"}, "notes_on_the_results": {"notes": ["Its phonons live so long that scattering by electrons, which is left out, may well dominate. So the conductivity may be several times too high, and fall too fast with temperature.", "In r²SCAN+U the crystal has no gap, or one of under 0.1 eV. Heat that electrons carry, which is most of a good metal's, is left out, and so is their scattering of phonons. In our test, InAs, InSb and black phosphorus, whose calculated gaps are under 0.1 eV, came within 13% of their measured conductivities. Cu, TiC and θ-TaN came within 15% of the lattice's part in published calculations that have that scattering, but W was 4 times as high. Al was about 2 to 3.5 times as high as published even without it.", "The conductivity would be 11% higher without four-phonon scattering, and 5% lower in the relaxation-time approximation.", "Our own correction for the longest sound waves, which phono3py's mesh samples poorly, gives 7% of the conductivity.", "A separate calculation of its harmonic spectrum, by frozen waves, found no imaginary mode at its own wavevectors.", "The remaining notes are on the crystal's structure and ground state.", "The crystal comes out as a metal with its U, which suits insulators: a U favours moments, and an order of charges or orbitals that would open a gap can be missed."]}, "run_times": {"this_property": ["Drawing of randomly displaced supercells: 1 s on 4 vCPUs (AMD EPYC).", "r²SCAN+U single point, 92 runs: from 14 s (20 atoms, 80 k-points) to 3.8 min (32 atoms, 140 k-points) on 16 vCPUs, summing to 87 min.", "r²SCAN+U single point, 20 runs: from 30 s (16 atoms, 100 k-points) to 2.9 min (16 atoms, 108 k-points) on 4 vCPUs, summing to 24 min.", "phono3py and FourPhonon, phonon Boltzmann transport with three-phonon scattering and randomly sampled four-phonon processes, after a fit of force constants to given forces (4 atoms, 3,969 three-phonon q-points): 5.5 min on 16 vCPUs (AMD EPYC).", "Together these used 26 vCPU-hours."]}}